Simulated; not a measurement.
{"formula": "LiTl2MnBr5", "space_group": "Cmc2_1", "property": "refractive index and optical absorption", "method": {"name": "r²SCAN+U+rVV10 by independent particles, moved to HSE06's gap, without excitons, local fields, phonons or spin–orbit coupling", "program": "dft", "known_error": "We have no test on magnets, and in our tests on 54 other crystals with direct gaps over 1.2 eV, it missed the refractive index measured below the gap by 3% on average."}, "notes": ["In a magnet one shift for all transitions is crude, and those within an ion's own shell, which colour many such crystals, are missing. If p, d or f levels of Tl form a band edge, spin–orbit coupling mixes them, which can brighten a weak or forbidden transition, though not one that parity forbids, and can shrink the spread between polarisations.", "Spin–orbit coupling, which is left out, narrows the band gap by an estimated 0.35 eV, and may move the onsets by as much. A solar cell's efficiency could be far from this one.", "The onsets share the error of HSE06's gap. In our tests on 44 magnetic insulators of 3d metals, HSE06 missed the measured gap, mostly an edge of absorption, by 0.7 eV on average, and was usually too wide.", "Coordinates of k are in the reciprocal axes of the conventional cell.", "The remaining notes are on the crystal's structure and ground state.", "In our tests on five chlorides and bromides, the gap in r²SCAN with a U was up to 1.5 eV too narrow.", "With spin–orbit coupling a gap in r²SCAN+U+rVV10 is usually too narrow, so it needn't be nearer the real one than the gap without.", "r²SCAN+U+rVV10 can choose the wrong magnetic order, or give one to a crystal that really has none."], "caution": "The crystal's structure or ground state is in some doubt; see the notes after the results.", "structure": {"cell": {"a": 4.107, "b": 18.756, "c": 13.547}, "sites": [["Li", "4a", 0, 0.0597, 0], ["Tl", "4a", 0, 0.3692, 0.1355], ["Tl", "4a", 0, 0.3934, 0.7633], ["Mn", "4a", 0, 0.292, 0.425], ["Br", "4a", 0, -0.0024, 0.1581], ["Br", "4a", 0, 0.1519, 0.4448], ["Br", "4a", 0, 0.1913, 0.0613], ["Br", "4a", 0, 0.2175, 0.7928], ["Br", "4a", 0, 0.4362, 0.3971]], "relaxed_in": "r²SCAN+U+rVV10 (U = 1.7 eV on Mn)", "starting_structure": "a calculated one from the Alexandria database"}, "values": {"refractive_index_at_long_wavelengths": 2.07, "electronic_permittivity": 4.28, "refractive_index_at_589_nm": 2.15, "refractive_index_at_589_nm_by_polarisation": {"along a": 2.16, "along b": 2.16, "along c": 2.12}, "birefringence_at_long_wavelengths": 0.034, "birefringence_at_589_nm": 0.037, "abbe_number": 18, "onset_of_direct_absorption_at_1_per_μm_eV": 3.82, "onset_above_band_gap_eV": 0.5, "onset_of_direct_absorption_at_10_per_μm_eV": 4.45, "direct_absorption_at_589_nm_per_μm": 0, "efficiency_of_an_ideal_solar_cell_0.5_μm_thick_by_direct_absorption_percent": 0.3}, "ground_state": {"method": "r²SCAN+U+rVV10", "program": "dft", "energy_above_hull_meV_per_atom": 22, "magnetic_order": "antiferromagnetic", "kind_of_order_is_decided_in_this_method": false}, "notes_on_the_results": {"notes": ["Every transition is moved up by 0.46 eV, which makes the least direct gap 3.72 eV, as in HSE06. The band gap in HSE06 is 3.32 eV, and without phonons nothing is absorbed between the two.", "The transition across r²SCAN+U+rVV10's least direct gap, at the zone-boundary point k = (0, 1, 0), is weak: its Kane energy 2|p|²/m is 0.29 eV, as a mean over polarisations (0.00 along a, 0.01 along b and 0.86 along c). The first transition at that point whose mean Kane energy is 1 eV or more lies 1.14 eV higher.", "Some polarisation reaches 1 per μm at 3.76 eV, and at 3.94 eV all of them do, a spread of 0.18 eV. By axis, it is first reached at 3.81 eV along a, 3.85 eV along b and 3.76 eV along c. In between, the strongest absorption falls back to 0.98 per μm, at 3.81 eV.", "Up to 11 eV, the mean ε₂, smoothed by 0.1 eV, has peaks of 6.6 at 5.8 eV and 4.0 at 9.7 eV.", "The remaining notes are on the crystal's structure and ground state.", "The magnetic order is undecided, since the lowest states are too close to rank with confidence."]}, "run_times": {"this_property": ["HSE06 single point with band energies (18 atoms, 20 k-points, bands at 6 k-points, spin-polarised): 2.0 min on 16 vCPUs (Intel Xeon).", "PBEsol+U single point (18 atoms, 10 k-points, spin-polarised): 25 s on 4 vCPUs (Intel Xeon).", "HSE06 single point (18 atoms, 20 k-points, spin-polarised): 52 s on 16 vCPUs (Intel Xeon).", "r²SCAN+U+rVV10 single point with independent-particle optics (18 atoms, 80 k-points, 181 bands, k·p interpolation between the k-points, spin-polarised): 64 s on 16 vCPUs (AMD EPYC).", "r²SCAN+U+rVV10 single point with independent-particle optics (18 atoms, 80 k-points, 1 k-point for the optics, 49 empty bands, spin-polarised): 3.7 min on 16 vCPUs (Intel Xeon).", "Together these used 2.1 vCPU-hours."]}}